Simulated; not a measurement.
{"formula": "AgMgGaF6", "space_group": "P-31c", "property": "phonon spectrum", "method": {"name": "harmonic phonons by finite displacements in r²SCAN", "program": "The DFT code for the forces and phonopy 4.13 for the interpolation, with our own scripts for the force constants and sums", "known_error": "In our tests of r²SCAN on insulators without moments, the highest optical frequency at Γ, without any longitudinal shift, was typically 1.3% from the measured one (91 crystals) and the entropy at 298 K 1.2% (62), with nine in ten within about 6 and 4%, but one soft polar mode was 30% too low."}, "notes": ["The force constants are from frozen waves at 4 distinct wavevectors, on a superlattice that is at least 10 Å across.", "The LO–TO splitting is from Born charges and ε∞ found by perturbation theory with r²SCAN.", "The sums over the modes are given whether or not the crystal survives to each temperature, and leave out anharmonicity and thermal expansion.", "An instability between the calculated wavevectors could be missed, as could a weak one to a uniform strain.", "The Debye temperature is that of a Debye spectrum with the same mean frequency, and can lie far from the usual one, which rests on the sound waves.", "The dispersion's lines are in the reciprocal axes of the conventional cell, and run from Γ up to the wave that doubles the primitive cell. A point with * is interpolated, which is least sure for the lowest branches, and can make a real mode imaginary. At ζ = 0 the longitudinal modes have their shift for that direction.", "The remaining notes are on the crystal's structure and ground state.", "r²SCAN puts Cu's and Ag's filled d levels too high, so such a compound's gap is typically 1 to 2 eV too narrow, and can close."], "structure": {"cell": {"a": 5.202, "c": 10.284}, "sites": [["Ag", "2b", 0, 0, 0], ["Mg", "2c", "1/3", "2/3", 0.25], ["Ga", "2d", "2/3", "1/3", 0.25], ["F", "12i", 0.0132, 0.3806, 0.6482]], "relaxed_in": "r²SCAN", "starting_structure": "a calculated one from the Alexandria database"}, "values": {"has_imaginary_modes": false, "highest_frequency_cm-1": 563, "optical_frequencies_at_gamma_cm-1": [50, 50, 72, 72, 77, 85, 93, 93, 107, 131, 131, 139, 139, 168, 176, 203, 206, 209, 210, 228, 228, 233, 233, 295, 295, 301, 301, 334, 334, 336, 336, 359, 359, 368, 368, 422, 423, 424, 429, 429, 429, 429, 434, 470, 496, 496, 502, 502, 528, 529, 563], "frequencies_at_zone_boundary_cm-1": {"A": [30, 30, 30, 30, 52, 52, 86, 86, 86, 86, 109, 109, 135, 135, 135, 135, 173, 173, 204, 204, 210, 210, 231, 231, 231, 231, 299, 299, 299, 299, 335, 335, 335, 335, 364, 364, 364, 364, 424, 424, 429, 429, 429, 429, 435, 435, 499, 499, 499, 499, 528, 528, 563, 563], "M": [37, 46, 54, 58, 74, 75, 84, 85, 86, 95, 100, 127, 139, 143, 165, 167, 170, 174, 181, 188, 189, 201, 227, 234, 237, 237, 262, 266, 307, 311, 330, 332, 342, 349, 379, 381, 387, 387, 419, 419, 433, 436, 438, 439, 453, 463, 466, 474, 507, 508, 513, 525, 539, 553], "L": [49, 49, 55, 55, 65, 65, 84, 84, 92, 92, 116, 116, 141, 141, 167, 167, 171, 171, 182, 182, 196, 196, 231, 231, 237, 237, 263, 263, 309, 309, 331, 331, 346, 346, 379, 379, 387, 387, 418, 418, 435, 435, 438, 438, 456, 456, 474, 474, 503, 503, 524, 524, 542, 542]}, "dispersion_cm-1": {"(ζ, 0, 0)": {"ζ = 0": [0, 0, 0, 50, 50, 72, 73, 77, 85, 93, 105, 107, 131, 131, 139, 139, 168, 176, 203, 206, 209, 210, 228, 233, 233, 240, 295, 295, 301, 311, 334, 334, 336, 336, 359, 359, 368, 370, 422, 423, 424, 429, 429, 429, 434, 470, 494, 496, 496, 502, 528, 529, 558, 563], "ζ = 1/4*": [28, 42, 47, 56, 69, 76, 81, 81, 82, 89, 114, 122, 128, 137, 139, 147, 163, 166, 189, 194, 200, 203, 236, 241, 245, 248, 278, 288, 295, 301, 330, 331, 341, 343, 371, 372, 376, 379, 413, 428, 429, 431, 434, 436, 452, 461, 484, 497, 501, 502, 527, 528, 533, 556], "ζ = 1/2": [37, 46, 54, 58, 74, 75, 84, 85, 86, 95, 100, 127, 139, 143, 165, 167, 170, 174, 181, 188, 189, 201, 227, 234, 237, 237, 262, 266, 307, 311, 330, 332, 342, 349, 379, 381, 387, 387, 419, 419, 433, 436, 438, 439, 453, 463, 466, 474, 507, 508, 513, 525, 539, 553]}, "(ζ, ζ, 0)": {"ζ = 0": [0, 0, 0, 50, 50, 72, 73, 77, 85, 93, 105, 107, 131, 131, 139, 139, 168, 176, 203, 206, 209, 210, 228, 233, 233, 240, 295, 295, 301, 311, 334, 334, 336, 336, 359, 359, 368, 370, 422, 423, 424, 429, 429, 429, 434, 470, 494, 496, 496, 502, 528, 529, 558, 563], "ζ = 1/3*": [60, 60, 61, 61, 84, 84, 85, 86, 96, 96, 108, 109, 130, 140, 158, 158, 169, 169, 178, 178, 183, 183, 244, 245, 254, 254, 275, 277, 283, 283, 334, 335, 335, 335, 384, 384, 401, 401, 411, 414, 437, 437, 441, 444, 452, 452, 466, 466, 505, 505, 519, 538, 538, 539], "ζ = 1/2": [37, 46, 54, 58, 74, 75, 84, 85, 86, 95, 100, 127, 139, 143, 165, 167, 170, 174, 181, 188, 189, 201, 227, 234, 237, 237, 262, 266, 307, 311, 330, 332, 342, 349, 379, 381, 387, 387, 419, 419, 433, 436, 438, 439, 453, 463, 466, 474, 507, 508, 513, 525, 539, 553]}, "(0, 0, ζ)": {"ζ = 0": [0, 0, 0, 50, 50, 72, 72, 77, 93, 93, 107, 109, 131, 131, 139, 139, 168, 178, 203, 206, 209, 210, 228, 228, 233, 233, 295, 295, 301, 301, 334, 334, 336, 336, 359, 359, 368, 368, 423, 424, 429, 429, 429, 429, 434, 435, 496, 496, 502, 502, 528, 529, 563, 563], "ζ = 1/4*": [15, 15, 28, 43, 43, 70, 78, 78, 91, 91, 108, 109, 132, 132, 138, 138, 170, 177, 203, 205, 209, 210, 229, 229, 232, 232, 296, 296, 301, 301, 335, 335, 336, 336, 360, 360, 367, 367, 423, 424, 429, 429, 429, 429, 435, 435, 497, 497, 501, 501, 528, 529, 563, 563], "ζ = 1/2": [30, 30, 30, 30, 52, 52, 86, 86, 86, 86, 109, 109, 135, 135, 135, 135, 173, 173, 204, 204, 210, 210, 231, 231, 231, 231, 299, 299, 299, 299, 335, 335, 335, 335, 364, 364, 364, 364, 424, 424, 429, 429, 429, 429, 435, 435, 499, 499, 499, 499, 528, 528, 563, 563]}}, "density_of_states": {"bin_width_cm-1": 40, "percent_of_modes": [1, 10, 9, 8, 11, 5, 6, 5, 7, 7, 11, 6, 6, 7, 0]}, "mean_frequency_cm-1": 281, "mean_frequency_by_element_cm-1": {"Ag": 81, "Mg": 344, "Ga": 255, "F": 308}, "debye_temperature_of_the_mean_frequency_K": 539, "widest_gap_cm-1": 17, "branch_groups": [{"branches": 22, "range_cm-1": [0, 210], "kinetic_energy_percent": {"F": 54, "Ag": 27, "Ga": 14}}, {"branches": 8, "range_cm-1": [227, 311], "kinetic_energy_percent": {"F": 76, "Mg": 13, "Ga": 11}}, {"branches": 4, "range_cm-1": [328, 349], "kinetic_energy_percent": {"F": 78, "Ga": 12}}, {"branches": 20, "range_cm-1": [359, 563], "kinetic_energy_percent": {"F": 75, "Mg": 17}}], "zero_point_energy_meV_per_atom": 52.2, "vibrational_free_energy_meV_per_atom": {"50 K": 52, "100 K": 49, "200 K": 36, "298 K": 14, "600 K": -92, "1000 K": -289}, "vibrational_entropy_J_per_K_mol_atoms": {"50 K": 2.8, "100 K": 7.9, "200 K": 17.4, "298 K": 25.1, "600 K": 40.9, "1000 K": 53.2}, "isochoric_heat_capacity_J_per_K_mol_atoms": {"50 K": 4.8, "100 K": 10.1, "200 K": 17.5, "298 K": 20.8, "600 K": 23.8, "1000 K": 24.5}, "isochoric_specific_heat_at_298_K_J_per_g_K": 0.593, "mean_on_site_force_constant_N_per_m": {"Ag": 52, "Mg": 198, "Ga": 377, "F": 130}, "rms_displacement_along_one_axis_at_298_K_Å": {"Ag": 0.127, "Mg": 0.112, "Ga": 0.104, "F": 0.131}, "rms_displacement_along_one_axis_at_0_K_Å": {"Ag": 0.047, "Mg": 0.055, "Ga": 0.042, "F": 0.065}, "rms_displacement_by_axis_at_298_K_Å": {"Ag": {"c": 0.112, "perpendicular to c": 0.134}, "Mg": {"c": 0.137, "perpendicular to c": 0.098}, "Ga": {"c": 0.123, "perpendicular to c": 0.094}, "F": {"c": 0.144, "perpendicular to c": 0.124}}}, "ground_state": {"method": "r²SCAN", "program": "dft", "energy_above_hull_meV_per_atom": 28, "magnetic_order": "none"}, "notes_on_the_results": {"notes": ["The optical frequencies at Γ are without the shift of the longitudinal modes, which takes none above the highest.", "The zone's boundary is listed only where a wave doubles the cell. The softest mode there has 39% of its kinetic energy on F, 29% on Ag and 24% on Ga, and moves the atoms mostly perpendicular to c."]}, "run_times": {"this_property": ["r²SCAN single point (18 atoms, 96 k-points): 17 s on 4 vCPUs (AMD EPYC).", "r²SCAN single point, 47 runs: from 8 s (18 atoms, 96 k-points) to 27 s (36 atoms, 48 k-points) on 16 vCPUs (AMD EPYC), summing to 15 min.", "r²SCAN DFPT permittivity and Born charges with their ground state (18 atoms, 75 k-points, further k-points of its own for the field's response): 21 s on 16 vCPUs (AMD EPYC).", "phonopy, phonon spectrum and thermal properties from given force constants (18 atoms): 5 s on 4 vCPUs (AMD EPYC).", "phonopy, phonon density of states from given force constants (18 atoms): 3 s on 4 vCPUs (AMD EPYC).", "phonopy, phonon dispersion from given force constants (18 atoms): 2 s on 4 vCPUs (AMD EPYC).", "Together these used 4.1 vCPU-hours."]}}